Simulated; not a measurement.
{"formula": "Ge5Se6", "space_group": "C2/m", "property": "surface energy and work function", "of": {"face": "(0 0 1)", "termination": "half a plane of Ge, with 3 Se at 1.60 Å beneath it as cut"}, "method": {"name": "r²SCAN on a slab", "program": "dft", "known_error": "In our r²SCAN tests, work functions were 0.2 eV too low on average and up to 0.7 (37 faces of 16 crystals), and five elements' mean surface energies within 21% of measurement; compounds' are untested."}, "notes": ["The surface stress is rough: in our test on one face of a metal, it went from 0.8 to 1.9 N/m with the mesh and the thickness.", "The cut leaves half of one plane on each side, and a face that ends in a whole plane can have very different values.", "The cut breaks 15.3 Ge–Se (2.62 to 2.88 Å) bonds per nm², for the two new faces together.", "The slab is bare and stoichiometric. A learned potential (PET-OMat) chose its cut and starting positions, from which r²SCAN relaxed it. A reconstruction may have been missed, and no other thickness was tried."], "caution": "Some of these results are doubtful; see the notes after them.", "structure": {"cell": {"a": 6.703, "b": 11.729, "c": 6.752, "beta": 109.16}, "sites": [["Ge", "2a", 0, 0, 0], ["Ge", "4g", 0, 0.3206, 0], ["Ge", "4h", 0, 0.1548, 0.5], ["Se", "4i", 0.2404, 0, 0.7431], ["Se", "8j", 0.2434, 0.1685, 0.2447]], "relaxed_in": "r²SCAN", "starting_structure": "a calculated one from the Alexandria database", "slab": {"atoms": 44, "thickness_A": 12.8, "surface_cell": {"a": 6.75, "b": 11.64, "gamma": 89.5}}}, "values": {"surface_energy_J_per_m2": 0.14, "work_function_eV": 4.88, "tensile_surface_stress_averaged_over_directions_N_per_m": 0.5, "outer_atoms_move_out_from_slab_middle_A": {"Ge": -0.22}}, "ground_state": {"method": "r²SCAN", "program": "dft", "energy_above_hull_meV_per_atom": 113, "magnetic_order": "none"}, "notes_on_the_results": {"notes": ["The surface energy is so low that long-range dispersion forces, which r²SCAN lacks, may add much to it.", "The atoms of so soft a crystal can stay where the learned potential left them, with forces under the limit, so the outer atoms' moves are unsure."]}, "run_times": {"this_property": ["The learned potential PET-OMat, first guess at the structure, which DFT may not use (11 atoms): 8 s on 4 vCPUs (AMD EPYC).", "The learned potential PET-OMat, screening and relaxations of candidate slabs, 3 runs (at most 112 atoms): from 55 s (1 face) to 7.7 min (17 faces) on 16 vCPUs (AMD EPYC), summing to 9.9 min.", "r²SCAN relaxation in a fixed cell, 4 runs (44 atoms, cell with vacuum): from 91 s (20 k-points, 8 steps) to 6.7 min (20 k-points, 16 steps) on 16 vCPUs (AMD EPYC), summing to 12 min.", "r²SCAN single point, 2 runs: 2.7 min (44 atoms, 35 k-points, cell with vacuum) and 3.8 min (11 atoms, 840 k-points) on 4 vCPUs.", "r²SCAN single point, 4 runs: from 75 s to 2.4 min (both of those: 44 atoms, 35 k-points, cell with vacuum) on 16 vCPUs (AMD EPYC), summing to 6.4 min.", "r²SCAN single point (11 atoms, 840 k-points): 4 s on one H100 GPU.", "Together these used 7.9 vCPU-hours and 4 s of an H100.", "These runs were for 4 cuts of its faces together."]}}